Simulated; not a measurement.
{"formula": "K3IrO4", "space_group": "I4/mmm", "property": "effective masses", "method": {"name": "r²SCAN without spin–orbit coupling or phonons, as the bare bands' conductivity masses, averaged over each edge's carriers at 300 K", "program": "Our DFT code and BoltzTraP2 26.3.1", "known_error": "We have no test on magnets or on bands as narrow as its holes', whose masses depend strongly on the functional, and whose real carriers often hop as small polarons."}, "notes": ["A carrier's mass is the harmonic mean over directions.", "The distance to the next band is the least at one k-point, among the states within 0.1 eV of the edge.", "A density-of-states mass is that of one band with both spins which would hold as many carriers.", "Spin–orbit coupling on its heavy atoms can change the masses markedly.", "The moments are held in their order, which a real crystal may have lost at 300 K. Another order, even of nearly the same energy, can halve or double a heavy mass.", "Coordinates of k are in the reciprocal axes of the conventional cell.", "The remaining notes are on the crystal's structure and ground state.", "The ground state's two gaps alone don't show whether spin–orbit coupling has inverted the bands.", "The magnetic orders were compared without spin–orbit coupling, which is strong on Ir, and can change which is lowest.", "r²SCAN can choose the wrong magnetic order, or give one to a crystal that really has none."], "caution": "Some of these results are doubtful; see the notes after them.", "values": {"electron_mass_mₑ": 1.6, "electron_masses_by_direction_mₑ": {"in the ab plane": 1.2, "along c": 3.5}, "electron_density_of_states_mass_mₑ": 1.0, "effective_density_of_conduction_states_at_300_K_per_cm3": 2.7e+19, "conduction_bottom_at": "zone-boundary point k = (0, 0, 1)", "distance_to_the_next_conduction_band_of_its_spin_eV": 4.39, "distance_to_the_conduction_bottom_of_the_other_spin_eV": 0.44, "hole_mass_mₑ": 7.5, "hole_masses_by_direction_mₑ": {"in the ab plane": 12, "along c": 4.4}, "hole_density_of_states_mass_mₑ": 7.6, "effective_density_of_valence_states_at_300_K_per_cm3": 5.3e+20, "valence_top_at": "zone-boundary point k = (0.5, 0.5, 0)", "distance_to_the_next_valence_band_of_its_spin_eV": 0.0, "distance_to_the_valence_top_of_the_other_spin_eV": 0.87}, "structure": {"cell": {"a": 6.299, "c": 7.078}, "sites": [["K", "2a", 0, 0, 0], ["K", "4d", 0, 0.5, 0.25], ["Ir", "2b", 0, 0, 0.5], ["O", "8h", 0.2924, 0.2924, 0]], "relaxed_in": "r²SCAN", "starting_structure": "a calculated one from the Alexandria database"}, "ground_state": {"method": "r²SCAN", "program": "our DFT code", "energy_above_hull_meV_per_atom": 0, "magnetic_order": "ferromagnetic", "kind_of_order_is_decided_in_this_method": false}, "repeats": [{"of": "a calculation of effective masses", "report": ["Carrier masses, on the structure that our DFT code relaxed, by BoltzTraP2 on VASP's bands in r²SCAN without spin–orbit coupling, whose gap is 0.29 eV. They are averaged over the carriers in all of a band edge's valleys at 300 K, with one relaxation time. Below, k is in the reciprocal axes of the conventional cell.", "Electrons, whose edge lies at the zone-boundary point k = (0, 0, 1): 1.25 mₑ in the ab plane and 3.55 along c, with a harmonic mean of 1.59. Their density-of-states mass, that of one band with both spins which would hold as many carriers as all their valleys do, is 1.05 mₑ. At the edge's own wavevector, the next band of its spin lies 5.62 eV higher. Among the states within 0.1 eV of the edge, that vertical distance falls to about 4.39 eV. The other spin's edge lies about 0.44 eV higher.", "Holes, whose edge lies at the zone-boundary point k = (0.5, 0.5, 0): 11.8 mₑ in the ab plane and 4.37 along c, with a harmonic mean of 7.53. Their density-of-states mass, that of one band with both spins which would hold as many carriers as all their valleys do, is 7.63 mₑ. At the edge's own wavevector, the next band of its spin lies 0.36 eV lower. Among the states within 0.1 eV of the edge, that vertical distance falls to zero. The other spin's edge lies about 0.86 eV lower.", "Each run chooses its own uniform k-mesh, which here has 384 points, so part of any difference from another run may be the mesh's."], "run_times": {"this_calculation": ["BoltzTraP2, band interpolation and Boltzmann transport (8 atoms, 4 bands, 273 irreducible k-points): 7 s on 4 vCPUs (AMD EPYC)."]}}], "notes_on_the_results": {"notes": ["The gap of these bands, 0.28 eV, is well under HSE06's, 1.50, but HSE06 can overstate the gaps of such compounds, so either may be the nearer.", "The real crystal may be a metal, without these band edges.", "The remaining notes are on the crystal's structure and ground state.", "The magnetic order is undecided, since the lowest states are too close to rank with confidence.", "The gap depends on the order: in r²SCAN and on the same k-points, another state, with opposed spins and no net moment, has a gap that is 0.19 eV wider.", "Without a U, the gap in r²SCAN of a compound with moments on an open d shell can be several times too narrow."]}, "run_times": {"this_property": ["Our DFT code, r²SCAN single point with band energies, 2 runs (8 atoms, 360 k-points, spin-polarised): 18 s (bands at 46 k-points) and 23 s (bands at 47 k-points) on 4 vCPUs (Intel Xeon).", "Our DFT code, r²SCAN single point with band energies, 3 runs (8 atoms, 360 k-points, spin-polarised): from 20 s (bands at 214 k-points) to 31 s (bands at 320 k-points) on 16 vCPUs (Intel Xeon), summing to 75 s.", "BoltzTraP2, band interpolation and Boltzmann transport (8 atoms, 4 bands, 267 irreducible k-points): 6 s on 4 vCPUs (AMD EPYC).", "Together these used 23 vCPU-minutes."]}}